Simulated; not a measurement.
{"formula": "Nb9Te2S3", "space_group": "P2_1/m", "property": "electric field gradients and quadrupole couplings", "method": {"name": "r²SCAN", "program": "dft", "known_error": "In our tests on 74 crystals, 83 quadrupole couplings of various elements lay typically 10% from the measured ones, and within 25% four times in five, though small ones can be far off."}, "notes": ["The gradients are for atoms at rest. Vzz is the tensor's principal value of largest size. A coupling is the size of eQVzz/h, for the isotope's tabulated quadrupole moment Q (Stone, IAEA, INDC(NDS)-0833, 2021). A site's number counts its element's sites in the structure's order.", "Spin–orbit coupling is left out, which can move the gradients at and beside Te. In our tests it moved some heavy elements' by next to nothing, and Bi's in Bi₂Se₃ by over half."], "caution": "Some of these results are doubtful; see the notes after them.", "values": {"sites": {"Nb1": {"Vzz_1e21_V_per_m2": 1.08, "asymmetry": 0.18, "Vzz_axis": "at 37° to its shortest bond (to Nb)", "isotope": "93Nb", "quadrupole_coupling_size_MHz": 8.37, "highest_NQR_line_MHz": 1.39}, "Nb2": {"Vzz_1e21_V_per_m2": -6.7, "asymmetry": 0.19, "Vzz_axis": "along c (towards a neighbouring S)", "isotope": "93Nb", "quadrupole_coupling_size_MHz": 51.9, "highest_NQR_line_MHz": 8.62}, "Nb3": {"Vzz_1e21_V_per_m2": -7.42, "asymmetry": 0.51, "Vzz_axis": "at 86° to its shortest bond (to S)", "isotope": "93Nb", "quadrupole_coupling_size_MHz": 57.4, "highest_NQR_line_MHz": 9.37}, "Nb4": {"Vzz_1e21_V_per_m2": 1.82, "asymmetry": 0.8, "Vzz_axis": "at 45° to its shortest bond (to Te)", "isotope": "93Nb", "quadrupole_coupling_size_MHz": 14.1, "highest_NQR_line_MHz": 2.22}, "Nb5": {"Vzz_1e21_V_per_m2": -1.8, "asymmetry": 0.36, "Vzz_axis": "at 47° to its shortest bond (to S)", "isotope": "93Nb", "quadrupole_coupling_size_MHz": 13.9, "highest_NQR_line_MHz": 2.3}, "Nb6": {"Vzz_1e21_V_per_m2": -7.86, "asymmetry": 0.1, "Vzz_axis": "at 16° to its shortest bond (to S)", "isotope": "93Nb", "quadrupole_coupling_size_MHz": 60.9, "highest_NQR_line_MHz": 10.1}, "Nb7": {"Vzz_1e21_V_per_m2": -7.06, "asymmetry": 0.24, "Vzz_axis": "along b", "isotope": "93Nb", "quadrupole_coupling_size_MHz": 54.6, "highest_NQR_line_MHz": 9.06}, "Nb8": {"Vzz_1e21_V_per_m2": 6.31, "asymmetry": 0.6, "Vzz_axis": "at 70° to its shortest bond (to S)", "isotope": "93Nb", "quadrupole_coupling_size_MHz": 48.8, "highest_NQR_line_MHz": 7.89}, "Nb9": {"Vzz_1e21_V_per_m2": -5.35, "asymmetry": 0.15, "Vzz_axis": "along b", "isotope": "93Nb", "quadrupole_coupling_size_MHz": 41.4, "highest_NQR_line_MHz": 6.88}, "Te1": {"Vzz_1e21_V_per_m2": -2.41, "asymmetry": 0.83}, "Te2": {"Vzz_1e21_V_per_m2": -5.4, "asymmetry": 0.24}, "S1": {"Vzz_1e21_V_per_m2": -1.21, "asymmetry": 0.11, "isotope": "33S", "quadrupole_coupling_size_MHz": 2.02, "highest_NQR_line_MHz": 1.01}, "S2": {"Vzz_1e21_V_per_m2": -1.35, "asymmetry": 0.13, "isotope": "33S", "quadrupole_coupling_size_MHz": 2.26, "highest_NQR_line_MHz": 1.14}, "S3": {"Vzz_1e21_V_per_m2": 2.14, "asymmetry": 0.75, "isotope": "33S", "quadrupole_coupling_size_MHz": 3.59, "highest_NQR_line_MHz": 1.96}}}, "structure": {"cell": {"a": 12.38, "b": 3.442, "c": 13.651, "beta": 112.28}, "sites": [["Nb", "2e", 0.0197, 0.25, 0.0917], ["Nb", "2e", 0.0531, 0.25, 0.4382], ["Nb", "2e", 0.1764, 0.25, 0.9524], ["Nb", "2e", 0.2503, 0.25, 0.3105], ["Nb", "2e", 0.4077, 0.25, 0.9128], ["Nb", "2e", 0.4199, 0.25, 0.1504], ["Nb", "2e", 0.7833, 0.25, 0.8667], ["Nb", "2e", 0.8321, 0.25, 0.2188], ["Nb", "2e", 0.9548, 0.25, 0.7352], ["Te", "2e", 0.5588, 0.25, 0.6713], ["Te", "2e", 0.7489, 0.25, 0.5216], ["S", "2e", 0.1063, 0.25, 0.6364], ["S", "2e", 0.6358, 0.25, 0.2303], ["S", "2e", 0.6632, 0.25, 0.9903]], "relaxed_in": "r²SCAN", "starting_structure": "a guess, made by putting other elements into another crystal's structure, and relaxing or resizing it with learned potentials"}, "ground_state": {"method": "r²SCAN", "program": "dft", "energy_above_hull_meV_per_atom": 2, "magnetic_order": "none"}, "notes_on_the_results": {"notes": ["At Nb1, a coarser mesh of k-points changes the gradient by 7%.", "By Löwdin's projections, Nb3's d orbitals hold 4.36 electrons, and dxy + dx²−y² − (dxz + dyz)/2 − dz² is −0.10, with z along the axis of Vzz; Nb6's d orbitals hold 4.46 electrons, and dxy + dx²−y² − (dxz + dyz)/2 − dz² is −0.15, with z along the axis of Vzz; Nb7's d orbitals hold 4.32 electrons, and dxy + dx²−y² − (dxz + dyz)/2 − dz² is −0.07, with z along the axis of Vzz. These counts move charge from anions to cations, so they compare only between sites with like neighbours, and to about 0.03 electron. A positive imbalance makes Vzz more positive, but uneven p orbitals, which aren't counted, often outweigh it.", "At Te1, Te2, S1, S2 and S3, a coarser mesh of k-points may change the gradient by up to a quarter, or by 0.04 × 10²¹ V/m² where it is small.", "Where the asymmetry is near 1, Vzz's sign and axis say little."]}, "run_times": {"this_property": ["r²SCAN single point with electric field gradients, 2 runs (28 atoms): 14 s (96 k-points) and 49 s (192 k-points) on 16 vCPUs.", "r²SCAN single point (28 atoms, 168 k-points): 27 s on 16 vCPUs (AMD EPYC).", "Together these used 24 vCPU-minutes."]}}